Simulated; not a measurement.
{"formula": "AgZnAl14", "space_group": "Amm2", "property": "plasma frequency and Fermi velocity", "method": {"name": "r²SCAN", "program": "The DFT code and BoltzTraP2 26.3.1", "known_error": "In our tests on 28 metals, its plasma frequencies missed the measured ones by 13% in the median and were mostly too high, most of all in the magnets Fe and FeSn, at 1.7 and 2.6 times the measured."}, "notes": ["BoltzTraP2 interpolated the bands from 14269 irreducible k-points. The sums over the Fermi surface are at 300 K, without spin–orbit coupling. The plasma frequency is Drude's, unscreened. All electrons are taken to have one mean free path λ, which isn't calculated. Correlations that make electrons heavier are left out."], "structure": {"cell": {"a": 9.277, "b": 5.667, "c": 9.733}, "sites": [["Ag", "2a", 0, 0, 0], ["Zn", "2a", 0, 0, 0.4997], ["Al", "2b", 0.5, 0, 0.1654], ["Al", "2b", 0.5, 0, 0.6656], ["Al", "4c", 0.2497, 0, 0.3331], ["Al", "4c", 0.2505, 0, 0.8318], ["Al", "4d", 0, 0.2491, 0.2511], ["Al", "4e", 0.5, 0.2503, 0.4163], ["Al", "8f", 0.2487, 0.2479, 0.5835]], "relaxed_in": "r²SCAN", "starting_structure": "a calculated one from the Alexandria database"}, "values": {"plasma_frequency_eV": 7.65, "rms_fermi_velocity_1e5_m_per_s": 9.87, "resistivity_times_mean_free_path_1e-16_ohm_m2": 8.84, "lowest_plasma_frequency_eV": 7.25, "highest_plasma_frequency_eV": 7.98, "resistivity_times_mean_free_path_along_best_axis_1e-16_ohm_m2": 8.39, "resistivity_times_mean_free_path_along_worst_axis_1e-16_ohm_m2": 9.59}, "ground_state": {"method": "r²SCAN", "program": "dft", "energy_above_hull_meV_per_atom": 36, "magnetic_order": "none"}, "notes_on_the_results": {"notes": ["The plasma frequency is 7.98 eV along a, 7.72 along b and 7.25 along c, with a root mean square of 7.65. On their own k-mesh, these sums have 0.37 states per eV and atom at the Fermi level.", "The resistivity times λ is 8.39 × 10⁻¹⁶ Ω m² along a, 8.63 along b and 9.59 along c, with a harmonic mean of 8.84."]}, "run_times": {"this_property": ["r²SCAN single point with band energies, 28 runs (16 atoms, 180 k-points): from 11 s (bands at 63 k-points) to 69 s (bands at 1,344 k-points) on 16 vCPUs (AMD EPYC), summing to 20 min.", "BoltzTraP2, band interpolation and Boltzmann transport, 5 runs (16 atoms): from 20 s (11 bands, 63 irreducible k-points) to 50 s (12 bands, 2,457 irreducible k-points) on 4 vCPUs (Intel Xeon), summing to 2.3 min.", "BoltzTraP2, band interpolation and Boltzmann transport, 2 runs (16 atoms, 12 bands): 2.7 min (6,720 irreducible k-points) and 13 min (14,269 irreducible k-points) on 32 vCPUs (AMD EPYC).", "Together these used 14 vCPU-hours."]}}